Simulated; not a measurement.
{"formula": "InTaO4", "space_group": "P2/c", "property": "the thermal expansion, the Grüneisen parameter, and the volume and bulk modulus when warm", "method": {"name": "quasi-harmonic phonons, starting from the crystal as relaxed in r²SCAN", "program": "The DFT code; the learned potential PET-OMAD; the learned potential PET-MAD; the learned potential PET-OMat", "settings": {"functional": "PBEsol", "axes": false}, "run_in": "PBEsol", "by_quantity": ["bulk modulus: PBEsol, Reuss's bound at 300 K, on the crystal relaxed again in that", "Grüneisen parameter: PBEsol, quasi-harmonic to first order, at 300 K, on the crystal relaxed again in that", "heat capacity: PBEsol, quasi-harmonic to first order, at constant pressure, with the electrons' part, if any, at 300 K, on the crystal relaxed again in that", "linear thermal expansion: PBEsol, quasi-harmonic to first order, at 300 K, on the crystal relaxed again in that; a mean over directions", "mean linear thermal expansion: PBEsol, quasi-harmonic to first order, on the crystal relaxed again in that; a mean over directions"], "in_general": "Phonons at a few wavevectors are calculated with the crystal pulled and pushed, after relaxing it in the chosen functional. Grüneisen's relation gives the expansion, at the volume of 0 K. Further anharmonicity and magnetic disorder are left out. For 50 simple crystals at 300 K, PBEsol and r²SCAN were typically 5–10% off measurement, and one time in ten a quarter off (Adachi, 2009; Corruccini and Gniewek, 1961; others). The DFT code gives the forces and stresses. Our own scripts take the compliance and the phonons by finite differences, and sum over the modes. Learned potentials, on structures that they relaxed, usually guide the choice of wavevectors and swelling.", "caveats": ["Learned potentials only chose its wavevectors and screened its stability.", "This first-order formula was chosen here over the full quasi-harmonic one because it matched measured expansions better, and this crystal may have been among those compared."]}, "caution": "Some of these results are doubtful; see the notes after them.", "structure": {"cell": {"a": 4.843, "b": 5.799, "c": 5.168, "beta": 91.31}, "sites": [["In", "2e", 0, 0.1772, 0.25], ["Ta", "2f", 0.5, 0.6733, 0.25], ["O", "4g", 0.2404, 0.1202, 0.5994], ["O", "4g", 0.2856, 0.3969, 0.0633]], "relaxed_in": "r²SCAN", "starting_structure": "a measured one from the Crystallography Open Database"}, "values": {"mean_linear_thermal_expansion_at_300_K_by_PBEsol_in_10⁻⁶/K": 4.1, "mean_linear_thermal_expansion_from_300_to_1000_K_by_PBEsol_in_10⁻⁶/K": 5.3, "mean_Grüneisen_parameter_at_300_K_by_PBEsol": 0.84, "thermal_pressure_coefficient_at_300_K_by_PBEsol_in_MPa/K": 2.19, "Reuss_bulk_modulus_at_300_K_by_PBEsol_in_GPa": "176.0 (and 180.3 at 0 K without vibrations)", "heat_capacity_at_constant_pressure_at_300_K_by_PBEsol_in_J/(K·mol_of_atoms)": 19.2, "volume_at_300_K_with_vibrations_by_PBEsol_in_Å³_per_atom": "12.16 (and 12.07 without them)", "mean_linear_thermal_expansion_at_300_K_in_the_full_quasi-harmonic_approximation_by_PBEsol_in_10⁻⁶/K": 4.2, "share_of_the_positive_part_of_the_expansion_at_300_K_that_modes_with_a_negative_Grüneisen_parameter_cancel_by_PBEsol_in_%": 4}, "notes_on_the_results": {"notes": ["Thermal expansion, quasi-harmonic to first order, in the DFT code with PBEsol, after relaxing the crystal again in that method, to 12.07 Å³ per atom. The phonons are frozen waves at one special wavevector, in a supercell of 24 atoms, with the crystal pulled and pushed by up to 0.8%. The wavevectors were chosen by the learned potentials PET-OMAD and PET-MAD, which give 4.0 and 4.1 × 10⁻⁶/K for the mean coefficient, on structures that the potentials relaxed and DFT didn't. In our tests such a set typically missed a denser one's mean coefficient by 1%, and one time in ten by 4%.", "At 300 K the mean linear coefficient is 4.1 × 10⁻⁶/K. The mean coefficient is 1.1 at 100 K, 2.9 at 200 K, 4.8 at 400 K, 5.2 at 500 K, 5.6 at 700 K, 5.8 at 1000 K and 5.9 at 1300 K, and averages 5.3 from 300 to 1000 K. The modes and the stiffness are kept as at 0 K, so a real crystal's coefficient usually rises further when hot.", "At 300 K the coefficient is the mean Grüneisen parameter, 0.84, times the heat capacity, 2.62 J/(K cm³), over three times the bulk modulus, 177.0 GPa by Reuss's bound, all at the volume that zero-point motion gives at 0 K. The first two multiply to the thermal pressure coefficient, by which the pressure rises at fixed volume: 2.19 MPa/K. The full quasi-harmonic approximation, which lets the crystal soften as it swells and here, as a simplification, takes each frequency as a straight line in the strain, gives 4.2 × 10⁻⁶/K, and in insulators tends to overshoot.", "The lowest third of the modes, at 142 cm⁻¹ on average and with 40% of their kinetic energy on Ta, have a Grüneisen parameter of 0.48, and add 1.0 × 10⁻⁶/K to the mean coefficient. For the middle third (320 cm⁻¹, 83% on O) those are 0.84 and 1.5, and for the highest (602 cm⁻¹, 97% on O) 1.47 and 1.7. In our test, a finer set of wavevectors typically moved such a parameter by under 0.1, but by up to 0.4, and a frequency by up to 6%. Modes with a negative Grüneisen parameter cancel 4% of what the rest adds.", "Zero-point motion changes the static crystal's volume by +0.57%, and warming to 300 K by a further +0.18%, which makes 12.16 Å³ per atom. That takes the bulk modulus from the static crystal's 180.3 GPa to 176.0. The heat capacity at 300 K is 19.2 J/(K·mol of atoms) at constant volume, and 19.2 at constant pressure.", "The calculated modes' frequencies follow, in cm⁻¹ at the volume of 0 K, with each one's Grüneisen parameter under an even pressure in brackets. At q = (1/2, 1/2, 1/2): 2 × 93 (0.25), 2 × 106 (0.29), 2 × 108 (0.57), 2 × 117 (0.74), 2 × 205 (0.33), 2 × 222 (0.74), 2 × 233 (0.57), 2 × 268 (−0.48), 2 × 299 (1.08), 2 × 322 (0.64), 2 × 387 (1.94), 2 × 410 (1.58), 2 × 474 (1.47), 2 × 482 (1.54), 2 × 552 (1.69), 2 × 624 (1.49), 2 × 701 (1.33), 2 × 778 (1.08). Here q is in the reciprocal axes of the conventional cell.", "In DFT the crystal is stable at the wavevectors that were calculated, near the volume that zero-point motion gives it, and hasn't been tested elsewhere. It is stable throughout the zone in the learned potentials PET-OMAD, PET-MAD and PET-OMat, on structures that the potentials relaxed and DFT didn't. Left out are defects, melting and other changes of phase, and any anharmonicity beyond the modes' shift with strain."], "on_the_method": {"caveats": ["The wavevectors were chosen by the learned potentials PET-OMAD and PET-MAD, which give 4.0 and 4.1 × 10⁻⁶/K for the mean coefficient, on structures that the potentials relaxed and DFT didn't. In our tests such a set typically missed a denser one's mean coefficient by 1%, and one time in ten by 4%.", "For the middle third (320 cm⁻¹, 83% on O) those are 0.84 and 1.5, and for the highest (602 cm⁻¹, 97% on O) 1.47 and 1.7. In our test, a finer set of wavevectors typically moved such a parameter by under 0.1, but by up to 0.4, and a frequency by up to 6%."]}}, "run_times": {"this_calculation": ["PBEsol single point, 48 runs: from 2 s (12 atoms, 72 k-points) to 35 s (24 atoms, 36 k-points) on 4 vCPUs, summing to 8.4 min.", "PBEsol relaxation (12 atoms, 72 k-points, 5 steps): 22 s on 4 vCPUs (Intel Xeon).", "The learned potential PET-OMAD, relaxation, and quasi-harmonic phonons in supercells (12-atom unit cell): 59 s on 4 vCPUs (Intel Xeon).", "The learned potential PET-MAD, relaxation, and quasi-harmonic phonons in supercells (12-atom unit cell): 89 s on 4 vCPUs (Intel Xeon).", "The learned potential PET-OMat, relaxation, and quasi-harmonic phonons in supercells (12-atom unit cell): 62 s on 4 vCPUs (Intel Xeon).", "Together these used 49 vCPU-minutes."]}}